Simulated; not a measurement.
{"series": "2 H, at the vacancy that O160 leaves in a stack of amorphous HfO₂ on monolayer MoS₂, and in stacks of the same bonding, by the sheet's metal", "what_changes": "the sheet's metal", "about": "These values are gathered from the members' own records, and the series may have further members that aren't given here. A pair of members is compared in the methods that have both. The methods disagree on it if two put it in opposite orders, each by more than any stated margin, and it's otherwise too close to tell if one is within that margin. Signs are counted likewise. A percentage is null where the mean size is within the margin. Agreement between methods doesn't show that they're right.", "quantities": [{"quantity": "the binding energy against the free atoms or radicals, in eV, with the Fermi level at mid-gap in the material that each member names", "methods_and_checks": [{"for": ["Mo: a vacancy of O, with monolayer MoS₂"], "about": "Plane-wave PAW DFT, with waves that fade out about a cutoff of 510 eV and end at 561, the one k-point (¼, ¼, ¼) and 0.01 eV of Gaussian smearing. The meta-GGA r²SCAN and the screened hybrid HSE06 each relaxed all the atoms, at a fixed lattice. In this stack r²SCAN has rVV10 and HSE06 has D3(BJ), and the others have no dispersion. In the model that corrects for periodic images, the sheet has its bulk crystal's permittivities over one layer's spacing, and a further 0.6 Å of vacuum, with smoothed edges, parts it from the insulator on each side. That width was fitted to the far atoms' potentials in 58 charged states of such stacks with glasses, and in five with h-BN. The learned potential PET-MAD proposed the forms. Each defect is in its lowest held charge, and a group such as OH is whole unless a note says otherwise. A layer's band edges are calculated apart, in the same functional on a k-mesh, and lined up by the potential at its inner atoms. They are the bulk material's, and lack a thin layer's confinement, though a monolayer's are those of the lone sheet. A crystal's have r²SCAN's shift from spin–orbit coupling, which nothing else has, and a glass's lie in the tails of its bands. Against 10 measured activation energies of H₂'s reaction with dangling bonds and of the H's loss, with zero-point terms, HSE06 was 0.35 eV off on average (16% of their size). That missed our marks, but beat predicting no change between like cases. The others' mean misses were: HISS 0.36 eV (17%), r²SCAN 0.39 eV (18%). At the Si and Ge of a channel, its barriers counted from H₂ in the gas were on average 0.33 eV too low (21%), and its energies to free an H atom 0.48 eV too high (18%). Some of the measured barriers count from H₂ dissolved in the oxide, which could move that first error by 0.1 eV (6%) either way. Those are all in Si, SiGe, SiC or SiO₂, and no other material's, passivant's or step's energy was checked. r²SCAN's anharmonic X–H stretches were on average 2.6% from 12 measured ones, some of them on free surfaces. That failed our check, as it did no better between like cases than predicting no change. Against 10 measured levels of dangling bonds at Si and SiC under SiO₂, HSE06 was 0.58 eV off on average (28% of the gap). That failed our check, as it did no better between like cases than predicting no change. On Si its +1/0 levels were on average 0.31 eV too low (28%), and its 0/−1 levels 0.13 eV too high (12%). On SiC those of a C adatom over a second-layer C, which may not be the measured centre, were 2.01 eV too high (62%). Against 46 measured levels of main-group defects in bulk crystals, placed in the middle of such stacks' channels, HSE06 gave a value for 43, and was 0.13 eV off on average (7% of the gap). That missed our marks, but beat predicting no change between like cases. Against 24 measured levels of transition metals placed likewise, HSE06 was 0.18 eV off on average (13% of the gap). That passed our check. Against 9 measured levels in insulators, which are less surely assigned, HSE06 gave a value for 7, and was 0.54 eV off on average (8% of the insulator's calculated gap), mostly too low. That missed our marks, but beat predicting no change between like cases. Against 36 measured valence offsets at insulators, HSE06 was 0.73 eV off on average (36% of their size), mostly too low. That missed our marks, but beat predicting no change between like cases. HSE06's isotropic hyperfine couplings were a median of 22% from 9 measured ones. That missed our marks, but beat predicting no change between like cases."}, {"for": ["W: a vacancy of O, with monolayer WS₂"], "about": "Plane-wave PAW DFT, with waves that fade out about a cutoff of 510 eV and end at 561, the one k-point (¼, ¼, ¼) and 0.01 eV of Gaussian smearing. The meta-GGA r²SCAN and the screened hybrid HSE06 each relaxed all the atoms, at a fixed lattice. In this stack r²SCAN has rVV10 and HSE06 has D3(BJ), and the others have no dispersion. In the model that corrects for periodic images, the sheet has its bulk crystal's permittivities over one layer's spacing, and a further 0.6 Å of vacuum, with smoothed edges, parts it from the insulator on each side. That width was fitted to the far atoms' potentials in 58 charged states of such stacks with glasses, and in five with h-BN. The learned potential PET-MAD proposed the forms. Each defect is in its lowest held charge, and a group such as OH is whole unless a note says otherwise. A layer's band edges are calculated apart, in the same functional on a k-mesh, and lined up by the potential at its inner atoms. They are the bulk material's, and lack a thin layer's confinement, though a monolayer's are those of the lone sheet. A crystal's have r²SCAN's shift from spin–orbit coupling, which nothing else has, and a glass's lie in the tails of its bands. Against 10 measured activation energies of H₂'s reaction with dangling bonds and of the H's loss, with zero-point terms, HSE06 was 0.35 eV off on average (16% of their size). That missed our marks, but beat predicting no change between like cases. The others' mean misses were: HISS 0.36 eV (17%), r²SCAN 0.39 eV (18%). At the Si and Ge of a channel, its barriers counted from H₂ in the gas were on average 0.33 eV too low (21%), and its energies to free an H atom 0.48 eV too high (18%). Some of the measured barriers count from H₂ dissolved in the oxide, which could move that first error by 0.1 eV (6%) either way. Those are all in Si, SiGe, SiC or SiO₂, and no other material's, passivant's or step's energy was checked. r²SCAN's anharmonic X–H stretches were on average 2.6% from 12 measured ones, some of them on free surfaces. That failed our check, as it did no better between like cases than predicting no change. Against 10 measured levels of dangling bonds at Si and SiC under SiO₂, HSE06 was 0.58 eV off on average (28% of the gap). That failed our check, as it did no better between like cases than predicting no change. On Si its +1/0 levels were on average 0.31 eV too low (28%), and its 0/−1 levels 0.13 eV too high (12%). On SiC those of a C adatom over a second-layer C, which may not be the measured centre, were 2.01 eV too high (62%). Against 46 measured levels of main-group defects in bulk crystals, placed in the middle of such stacks' channels, HSE06 gave a value for 43, and was 0.13 eV off on average (7% of the gap). That missed our marks, but beat predicting no change between like cases. Against 24 measured levels of transition metals placed likewise, HSE06 was 0.18 eV off on average (13% of the gap). That passed our check. Against 9 measured levels in insulators, which are less surely assigned, HSE06 gave a value for 7, and was 0.54 eV off on average (8% of the insulator's calculated gap), mostly too low. That missed our marks, but beat predicting no change between like cases. Against 36 measured valence offsets at insulators, HSE06 was 0.73 eV off on average (36% of their size), mostly too low. That missed our marks, but beat predicting no change between like cases. HSE06's isotropic hyperfine couplings were a median of 22% from 9 measured ones. That missed our marks, but beat predicting no change between like cases."}], "members": [{"member": "Mo: a vacancy of O, with monolayer MoS₂", "note": "At mid-gap HSE06 has the charge +2 when bare, and +4 with the passivant. In HSE06's charge +4 the passivant has left the vacancy's neighbours, and bonds only to O128 and O183. The vacancy has itself moved or spread, so that charge's energies and levels include a rearrangement, which the bare defect's may lack. Bare: In HSE06's charge +2 every held start rebonded, so that the defect left the site at which it was made, or spread into the glass. A level to a charge that stayed includes that rearrangement, which needn't be undone when the carrier returns. Bare: In HSE06's charge 0 a neighbouring S has moved into the vacant site and left its own, which makes another defect. So a level between such a charge and another joins two different defects. Bare: In HSE06's charge 0 the whole sheet has slid along the film, as only so small a cell allows. That is in its energy. With the passivant: In HSE06's charge +4 every held start rebonded, so that the defect left the site at which it was made, or spread into the glass. A level to a charge that stayed includes that rearrangement, which needn't be undone when the carrier returns.", "HSE06": 6.56, "r²SCAN": 6.16}, {"member": "W: a vacancy of O, with monolayer WS₂", "note": "At mid-gap HSE06 has the charge +2 when bare, and +4 with the passivant. In HSE06's charge +4 the passivant has left the vacancy's neighbours, and bonds only to O99 and O183. The vacancy has itself moved or spread, so that charge's energies and levels include a rearrangement, which the bare defect's may lack. In HSE06's charge +3 the passivant has left the vacancy's neighbours, and bonds only to O99 and O183. That charge's energies and levels are those of the open vacancy with the passivant beside it. Bare: In HSE06's charge +2 every held start rebonded, so that the defect left the site at which it was made, or spread into the glass. A level to a charge that stayed includes that rearrangement, which needn't be undone when the carrier returns. With the passivant: In HSE06's charge +4 every held start rebonded, so that the defect left the site at which it was made, or spread into the glass. A level to a charge that stayed includes that rearrangement, which needn't be undone when the carrier returns.", "HSE06": 5.79, "r²SCAN": 5.54}], "agreement": {"margin": 0.05, "all methods": {"on_each_member's_sign": {"agree": 2, "disagree": 0}, "on_each_pair's_order": {"agree": 1, "disagree": 0}}, "r²SCAN against HSE06": {"on_each_member's_sign": {"agree": 2, "disagree": 0}, "on_each_pair's_order": {"agree": 1, "disagree": 0}, "mean_difference": -0.325, "mean_absolute_difference_as_percent_of_the_mean_size": 5.3, "mean_absolute_difference_in_changes_between_members_as_percent_of_their_mean_size": 19.5}}}, {"quantity": "the energy that passivation takes up, in eV, with atoms exchanged with their elements and the Fermi level at mid-gap in the material that each member names", "methods_and_checks": [{"for": ["Mo: a vacancy of O, with monolayer MoS₂"], "about": "Plane-wave PAW DFT, with waves that fade out about a cutoff of 510 eV and end at 561, the one k-point (¼, ¼, ¼) and 0.01 eV of Gaussian smearing. The meta-GGA r²SCAN and the screened hybrid HSE06 each relaxed all the atoms, at a fixed lattice. In this stack r²SCAN has rVV10 and HSE06 has D3(BJ), and the others have no dispersion. In the model that corrects for periodic images, the sheet has its bulk crystal's permittivities over one layer's spacing, and a further 0.6 Å of vacuum, with smoothed edges, parts it from the insulator on each side. That width was fitted to the far atoms' potentials in 58 charged states of such stacks with glasses, and in five with h-BN. The learned potential PET-MAD proposed the forms. Each defect is in its lowest held charge, and a group such as OH is whole unless a note says otherwise. A layer's band edges are calculated apart, in the same functional on a k-mesh, and lined up by the potential at its inner atoms. They are the bulk material's, and lack a thin layer's confinement, though a monolayer's are those of the lone sheet. A crystal's have r²SCAN's shift from spin–orbit coupling, which nothing else has, and a glass's lie in the tails of its bands. Against 10 measured activation energies of H₂'s reaction with dangling bonds and of the H's loss, with zero-point terms, HSE06 was 0.35 eV off on average (16% of their size). That missed our marks, but beat predicting no change between like cases. The others' mean misses were: HISS 0.36 eV (17%), r²SCAN 0.39 eV (18%). At the Si and Ge of a channel, its barriers counted from H₂ in the gas were on average 0.33 eV too low (21%), and its energies to free an H atom 0.48 eV too high (18%). Some of the measured barriers count from H₂ dissolved in the oxide, which could move that first error by 0.1 eV (6%) either way. Those are all in Si, SiGe, SiC or SiO₂, and no other material's, passivant's or step's energy was checked. r²SCAN's anharmonic X–H stretches were on average 2.6% from 12 measured ones, some of them on free surfaces. That failed our check, as it did no better between like cases than predicting no change. Against 10 measured levels of dangling bonds at Si and SiC under SiO₂, HSE06 was 0.58 eV off on average (28% of the gap). That failed our check, as it did no better between like cases than predicting no change. On Si its +1/0 levels were on average 0.31 eV too low (28%), and its 0/−1 levels 0.13 eV too high (12%). On SiC those of a C adatom over a second-layer C, which may not be the measured centre, were 2.01 eV too high (62%). Against 46 measured levels of main-group defects in bulk crystals, placed in the middle of such stacks' channels, HSE06 gave a value for 43, and was 0.13 eV off on average (7% of the gap). That missed our marks, but beat predicting no change between like cases. Against 24 measured levels of transition metals placed likewise, HSE06 was 0.18 eV off on average (13% of the gap). That passed our check. Against 9 measured levels in insulators, which are less surely assigned, HSE06 gave a value for 7, and was 0.54 eV off on average (8% of the insulator's calculated gap), mostly too low. That missed our marks, but beat predicting no change between like cases. Against 36 measured valence offsets at insulators, HSE06 was 0.73 eV off on average (36% of their size), mostly too low. That missed our marks, but beat predicting no change between like cases. HSE06's isotropic hyperfine couplings were a median of 22% from 9 measured ones. That missed our marks, but beat predicting no change between like cases."}, {"for": ["W: a vacancy of O, with monolayer WS₂"], "about": "Plane-wave PAW DFT, with waves that fade out about a cutoff of 510 eV and end at 561, the one k-point (¼, ¼, ¼) and 0.01 eV of Gaussian smearing. The meta-GGA r²SCAN and the screened hybrid HSE06 each relaxed all the atoms, at a fixed lattice. In this stack r²SCAN has rVV10 and HSE06 has D3(BJ), and the others have no dispersion. In the model that corrects for periodic images, the sheet has its bulk crystal's permittivities over one layer's spacing, and a further 0.6 Å of vacuum, with smoothed edges, parts it from the insulator on each side. That width was fitted to the far atoms' potentials in 58 charged states of such stacks with glasses, and in five with h-BN. The learned potential PET-MAD proposed the forms. Each defect is in its lowest held charge, and a group such as OH is whole unless a note says otherwise. A layer's band edges are calculated apart, in the same functional on a k-mesh, and lined up by the potential at its inner atoms. They are the bulk material's, and lack a thin layer's confinement, though a monolayer's are those of the lone sheet. A crystal's have r²SCAN's shift from spin–orbit coupling, which nothing else has, and a glass's lie in the tails of its bands. Against 10 measured activation energies of H₂'s reaction with dangling bonds and of the H's loss, with zero-point terms, HSE06 was 0.35 eV off on average (16% of their size). That missed our marks, but beat predicting no change between like cases. The others' mean misses were: HISS 0.36 eV (17%), r²SCAN 0.39 eV (18%). At the Si and Ge of a channel, its barriers counted from H₂ in the gas were on average 0.33 eV too low (21%), and its energies to free an H atom 0.48 eV too high (18%). Some of the measured barriers count from H₂ dissolved in the oxide, which could move that first error by 0.1 eV (6%) either way. Those are all in Si, SiGe, SiC or SiO₂, and no other material's, passivant's or step's energy was checked. r²SCAN's anharmonic X–H stretches were on average 2.6% from 12 measured ones, some of them on free surfaces. That failed our check, as it did no better between like cases than predicting no change. Against 10 measured levels of dangling bonds at Si and SiC under SiO₂, HSE06 was 0.58 eV off on average (28% of the gap). That failed our check, as it did no better between like cases than predicting no change. On Si its +1/0 levels were on average 0.31 eV too low (28%), and its 0/−1 levels 0.13 eV too high (12%). On SiC those of a C adatom over a second-layer C, which may not be the measured centre, were 2.01 eV too high (62%). Against 46 measured levels of main-group defects in bulk crystals, placed in the middle of such stacks' channels, HSE06 gave a value for 43, and was 0.13 eV off on average (7% of the gap). That missed our marks, but beat predicting no change between like cases. Against 24 measured levels of transition metals placed likewise, HSE06 was 0.18 eV off on average (13% of the gap). That passed our check. Against 9 measured levels in insulators, which are less surely assigned, HSE06 gave a value for 7, and was 0.54 eV off on average (8% of the insulator's calculated gap), mostly too low. That missed our marks, but beat predicting no change between like cases. Against 36 measured valence offsets at insulators, HSE06 was 0.73 eV off on average (36% of their size), mostly too low. That missed our marks, but beat predicting no change between like cases. HSE06's isotropic hyperfine couplings were a median of 22% from 9 measured ones. That missed our marks, but beat predicting no change between like cases."}], "members": [{"member": "Mo: a vacancy of O, with monolayer MoS₂", "note": "At mid-gap HSE06 has the charge +2 when bare, and +4 with the passivant. In HSE06's charge +4 the passivant has left the vacancy's neighbours, and bonds only to O128 and O183. The vacancy has itself moved or spread, so that charge's energies and levels include a rearrangement, which the bare defect's may lack. Bare: In HSE06's charge +2 every held start rebonded, so that the defect left the site at which it was made, or spread into the glass. A level to a charge that stayed includes that rearrangement, which needn't be undone when the carrier returns. Bare: In HSE06's charge 0 a neighbouring S has moved into the vacant site and left its own, which makes another defect. So a level between such a charge and another joins two different defects. Bare: In HSE06's charge 0 the whole sheet has slid along the film, as only so small a cell allows. That is in its energy. With the passivant: In HSE06's charge +4 every held start rebonded, so that the defect left the site at which it was made, or spread into the glass. A level to a charge that stayed includes that rearrangement, which needn't be undone when the carrier returns.", "HSE06": -2.03, "r²SCAN": -1.49}, {"member": "W: a vacancy of O, with monolayer WS₂", "note": "At mid-gap HSE06 has the charge +2 when bare, and +4 with the passivant. In HSE06's charge +4 the passivant has left the vacancy's neighbours, and bonds only to O99 and O183. The vacancy has itself moved or spread, so that charge's energies and levels include a rearrangement, which the bare defect's may lack. In HSE06's charge +3 the passivant has left the vacancy's neighbours, and bonds only to O99 and O183. That charge's energies and levels are those of the open vacancy with the passivant beside it. Bare: In HSE06's charge +2 every held start rebonded, so that the defect left the site at which it was made, or spread into the glass. A level to a charge that stayed includes that rearrangement, which needn't be undone when the carrier returns. With the passivant: In HSE06's charge +4 every held start rebonded, so that the defect left the site at which it was made, or spread into the glass. A level to a charge that stayed includes that rearrangement, which needn't be undone when the carrier returns."}]}, {"quantity": "the level +4/+2 with the passivant, in eV over the valence edge of the material that each member names"}]}